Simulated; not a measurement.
{"formula": "K2AgFeF6", "space_group": "R-3", "property": "relaxed structure and formation energy", "method": {"name": "r²SCAN+U (U = 2.5 eV on Fe)", "program": "dft", "known_error": "On oxides and halides with a U in our tests, it missed measured formation enthalpies by 0.03 eV per atom and volumes by 1% on average. Its competing phases and elements may have used any of our builds. Put on one zero, their energies agreed within 0.13 meV per atom in nine of ten, but about one magnetic run in fifty ended in another state."}, "notes": ["A learned potential took the relaxation's first steps, and DFT finished it. No distortion of lower symmetry was looked for, except any that an order of spins or orbitals brings, so the crystal may be unstable against one.", "The hull is built from a list of measured and predicted phases of these elements, in the same method. Most of those were relaxed by a learned potential and then loosely by DFT, which in a few left the potential's cell as it was.", "The energies of the metals with a U, and of O₂, F₂ and Cl₂, each have a shift that is fitted to measured formation enthalpies.", "In our tests on fluorides of Cr and Co, the method favoured the metal's higher valence by about 0.2 eV per metal atom, which bears on the energy above the hull.", "The formation energy is relative to bcc K, fcc Ag, Fe's fitted energy and F₂'s fitted energy.", "Its gap is called direct or indirect in the zone of the magnetic cell, which is twice as large as the crystal's primitive cell and folds its bands.", "In our tests on five chlorides and bromides, the gap in r²SCAN with a U was up to 1.5 eV too narrow. We have tested no fluoride, whose gap may be several eV too narrow.", "r²SCAN+U can choose the wrong magnetic order, or give one to a crystal that really has none."], "values": {"formation_energy_eV_per_atom": -2.568, "energy_above_hull_meV_per_atom": 6, "band_gap_eV": 2.16, "gap_is_direct": false, "least_direct_gap_eV": 2.18, "density_g_per_cm3": 3.83, "volume_Å3_per_atom": 15.44, "magnetic_order": "antiferromagnetic", "kind_of_order_is_decided_in_this_method": true, "net_moment_μB_per_formula_unit": 0.0, "dimensions_of_bonding": 3, "is_polar": false, "nearest_neighbours_Å": {"Fe–F": 1.94, "Ag–F": 2.4, "K–F": 2.67}, "neighbours": {"K": "9 F (3 at 2.67, 3 at 2.89 and 3 at 3.10 Å) [3 more F at 3.48 Å]", "Ag": "6 F at 2.40 Å [AgF₆ octahedron, angles 85 to 95°]", "Fe": "6 F at 1.94 Å [FeF₆ octahedron]", "F": "1 Fe at 1.94 Å, 1 Ag at 2.40 Å and 3 K (1 at 2.67, 1 at 2.89 and 1 at 3.10 Å)"}, "shortest_distances_of_other_pairs_Å": {"K–Fe": 3.53, "K–Ag": 3.6}, "lowest_mixture_of_other_formulas": [{"formula": "K2FeF5", "space_group": "C2/m", "share_of_atoms": 0.8, "formation_energy_eV_per_atom": -2.925, "structure_is_from": "the Materials Project"}, {"formula": "AgF", "space_group": "P6_3/mmc", "share_of_atoms": 0.2, "formation_energy_eV_per_atom": -1.169, "structure_is_from": "our own calculations"}], "energy_above_that_mixture_meV_per_atom": 6}, "structure": {"cell": {"a": 6.124, "c": 14.259}, "sites": [["K", "6c", 0, 0, 0.2525], ["Ag", "3a", 0, 0, 0], ["Fe", "3b", 0, 0, 0.5], ["F", "18f", 0.0435, 0.455, 0.2449]], "relaxed_in": "r²SCAN+U (U = 2.5 eV on Fe)", "before_relaxation": {"source": "a calculated one from the Open Quantum Materials Database", "space_group": "R-3", "cell": {"a": 5.893, "c": 14.177}, "sites": [["K", "6c", 0, 0, 0.2513], ["Ag", "3a", 0, 0, 0], ["Fe", "3b", 0, 0, 0.5], ["F", "18f", 0.0347, 0.4477, 0.2448]]}}, "notes_on_the_results": {"notes": ["Through its 6 F, Ag shares corners with 6 Fe. Through its 6 F, Fe shares corners with 6 Ag. That count leaves out K.", "The AgF in the mixture lies 20 meV per atom below a measured form, which is in space group Fm-3m (COD 9008598).", "Another structure of this formula, one from the Materials Project in space group Fm-3m, lies 14 meV per atom above the crystal.", "The relaxed crystal is itself among the listed phases, one from OQMD.", "Occupations of the d shells' natural orbitals, out of 1 for each spin, with U = 2.5 eV on Fe: Fe, majority 1.00, 0.99 × 4 and minority 0.22, 0.21, 0.08 × 3."]}, "run_times": {"relaxation_and_ground_state": ["The learned potential PET-OMat, first guess at the structure, which DFT may not use (10 atoms): 12 s on 4 vCPUs (AMD EPYC).", "r²SCAN+U single point, 5 runs (spin-polarised): from 5 s (10 atoms, 50 k-points, light settings) to 14 s (10 atoms, 4×4×4 k-mesh) on 4 vCPUs (Intel Xeon), summing to 44 s.", "r²SCAN+U single point, 5 runs (spin-polarised): from 6 s (10 atoms, 324 k-points) to 25 s (20 atoms, 162 k-points) on 16 vCPUs, summing to 63 s.", "r²SCAN+U relaxation (10 atoms, 4×4×4 k-mesh, spin-polarised, 5 steps): 15 s on 16 vCPUs (Intel Xeon).", "r²SCAN+U single point (10 atoms, 50 k-points, light settings): 6 s on 4 vCPUs (Intel Xeon).", "r²SCAN+U single point with band energies, 2 runs (20 atoms, 162 k-points, spin-polarised): 40 s (bands at 67 k-points) and 82 s (bands at 134 k-points) on 16 vCPUs (Intel Xeon).", "Together these used 57 vCPU-minutes."]}}